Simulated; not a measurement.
{"formula": "CaY2Se2S2", "space_group": "P2/m", "property": "refractive index and optical absorption", "method": {"name": "r²SCAN+rVV10 by independent particles, moved to HSE06's gap, without excitons, local fields, phonons or spin–orbit coupling", "program": "dft", "known_error": "In our tests on 54 crystals with direct gaps over 1.2 eV, it missed the refractive index measured below the gap by 3% on average, while Abbe numbers were about a quarter too high, and absorption near the edge was often only half the measured."}, "notes": ["The onsets share the error of HSE06's gap. In our tests on 150 semiconductors to which it gave 1 to 4 eV, HSE06 missed the measured gap by 0.3 eV on average, and was up to about 1 eV too narrow in ionic ones.", "The remaining notes are on the crystal's structure and ground state.", "The gap in r²SCAN+rVV10 is typically 20 to 30% too narrow, by our tests."], "structure": {"cell": {"a": 6.849, "b": 4.07, "c": 6.934, "beta": 105.11}, "sites": [["Ca", "1a", 0, 0, 0], ["Y", "1f", 0, 0.5, 0.5], ["Y", "1g", 0.5, 0, 0.5], ["Se", "2n", 0.2691, 0.5, 0.2457], ["S", "2m", 0.2228, 0, 0.7148]], "relaxed_in": "r²SCAN+rVV10", "starting_structure": "a calculated one, made by putting other elements into a structure from the Materials Project or the Crystallography Open Database and relaxing it with the learned potential PET-OMat"}, "values": {"refractive_index_at_long_wavelengths": 2.35, "electronic_permittivity": 5.52, "refractive_index_at_589_nm": 2.5, "refractive_index_at_589_nm_by_polarisation": {"perpendicular to the ab plane": 2.44, "along b": 2.53, "along a": 2.54}, "birefringence_at_long_wavelengths": 0.076, "birefringence_at_589_nm": 0.101, "abbe_number": null, "onset_of_direct_absorption_at_1_per_μm_eV": 3.15, "onset_above_band_gap_eV": 0.8, "onset_of_direct_absorption_at_10_per_μm_eV": 3.44, "direct_absorption_at_589_nm_per_μm": 0, "efficiency_of_an_ideal_solar_cell_0.5_μm_thick_by_direct_absorption_percent": 4.5}, "ground_state": {"method": "r²SCAN+rVV10", "program": "dft", "energy_above_hull_meV_per_atom": 38, "magnetic_order": "none"}, "notes_on_the_results": {"notes": ["Every transition is moved up by 0.52 eV, which makes the least direct gap 2.35 eV, as in HSE06. That is also its band gap, to within 0.02 eV.", "The transition across r²SCAN+rVV10's least direct gap, at Γ, is weak: its Kane energy 2|p|²/m is 0.10 eV, as a mean over polarisations. The first transition at that point whose mean Kane energy is 1 eV or more lies 1.05 eV higher.", "Direct absorption that is under 1 per μm, but can still matter in a thick piece, begins at the least direct gap of 2.35 eV.", "Some polarisation reaches 1 per μm at 3.10 eV, and at 3.29 eV all of them do, a spread of 0.20 eV. The first polarisation lies at 46° from a and the last along b, 90° apart.", "Up to 9 eV, the mean ε₂, smoothed, has peaks of 6.2 at 4.2 eV and 8.1 at 6.7 eV.", "The mean index rises by 0.1408 from 656 to 486 nm, for an Abbe number of 10.7, which doesn't count, since the crystal absorbs at or near those wavelengths.", "Sunlight (AM1.5G) offers 8.2 mA/cm² above the band gap of 2.35 eV, of which a film 500 nm thick on a mirror, with no reflection at its front, absorbs 2.4. With only the radiative loss of a perfect absorber with that gap, a film's efficiency would be 4.5%."]}, "run_times": {"this_property": ["HSE06 single point with band energies (7 atoms, 54 k-points, bands at 4 k-points): 18 s on 16 vCPUs (AMD EPYC).", "r²SCAN+rVV10 single point with independent-particle optics, 2 runs (7 atoms, 96 k-points): 19 s (1 k-point for the optics, 29 empty bands) and 4.4 min (50 empty bands) on 4 vCPUs (AMD EPYC).", "Together these used 24 vCPU-minutes."]}}